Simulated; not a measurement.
{"formula": "BaSrNiF6", "space_group": "P-31c", "property": "orbital make-up of the electronic states", "method": {"name": "r²SCAN+U (U = 2.4 eV on Ni), with Löwdin's projections of the states", "program": "our DFT code", "known_error": "In our tests on eleven compounds of Cr to Ni, VASP's U, which acts on other orbitals than our DFT code's, gave the d states 1 to 9 points more of the valence edge, in one made the lowest empty state another band's, and moved the d states' centre up by up to 0.4 eV and the anion's p down by up to 0.6 in the five where those were compared, while another choice of orbitals often changes a share by 10 to 60% of itself."}, "notes": ["Our DFT code projects the states on free atoms' orbitals, made orthogonal by Löwdin's method, and our own script averages over energy, so counts and shares are approximate.", "A shell's centre is the mean energy of the middle 80% of its filled states, over all its element's atoms, and its marks are the means around their 10% and 90% points. Its count includes its share of the bonds, so a formally empty shell has one too.", "What a shell has below the lowest energy that is counted, as in the 2s bands of N, O and F, is left out, so its count can be short.", "Energies are from the valence-band top, and states are counted down to −12 eV, or −17 for Ba 5p. A shell may have gaps between its marks, so its centre is a mean and needn't be a level. Weight in a distant band can pull a mark far out, and the centre too.", "The U lowers the filled states of the shell that it acts on and raises the empty ones, so these figures depend on its size.", "The shares of the highest filled and the lowest empty state are means over any states that are degenerate with them. Those within 0.3 eV can differ, since a flatter band nearby can outweigh that state.", "The rest of the states lies in shells that aren't named, such as most elements' outer s, or in no orbital, as between the atoms. Most metals' empty p shells aren't projected on, so their neighbours' counts and shares take in part of that weight.", "The empty d shells of Ba and Sr are projected on for the shares, and not for the counts.", "The d shells of Ba and Sr are wide enough to take in part of the neighbours' states, so their weight in the filled states can be too high.", "These states are calculated without spin–orbit coupling, which would split Ba 5p.", "The remaining notes are on the crystal's structure and ground state.", "In our tests on five chlorides and bromides, the gap in r²SCAN with a U was up to 1.5 eV too narrow. We have tested no fluoride, whose gap may be several eV too narrow.", "r²SCAN+U can choose the wrong magnetic order, or give one to a crystal that really has none."], "caution": "The crystal's structure or ground state is in some doubt; see the notes after the results.", "values": {"filled_shells": {"Ba 5p": {"electrons_per_atom": 5.9, "centre_eV": -9.69, "lower_mark_eV": -9.7, "upper_mark_eV": -8.6}, "Ni 3d": {"electrons_per_atom": 8.1, "centre_eV": -1.34, "lower_mark_eV": -4.1, "upper_mark_eV": 0.0}, "F 2p": {"electrons_per_atom": 5.8, "centre_eV": -2.3, "lower_mark_eV": -3.5, "upper_mark_eV": -1.2}}, "shares_within_0.3_eV_of_the_valence_band_top_percent": {"Ni 3d": 66, "F 2p": 32, "Ba 5d": 1, "the rest": 1}, "shares_within_0.3_eV_of_the_conduction_band_bottom_percent": {"Ni 3d": 87, "F 2p": 8, "Ba 5d": 2, "the rest": 3}, "shares_of_the_highest_filled_state_percent": {"Ni 3d": 78, "F 2p": 22}, "shares_of_the_lowest_empty_state_percent": {"Ni 3d": 87, "F 2p": 6, "Ba 5d": 5, "the rest": 2}, "other_spins_edge_below_the_valence_band_top_eV": 0.12, "other_spins_edge_above_the_conduction_band_bottom_eV": 0.14, "top_and_bottom_have_opposite_spins": false}, "structure": {"cell": {"a": 5.859, "c": 10.74}, "sites": [["Ba", "2b", 0, 0, 0], ["Sr", "2c", "1/3", "2/3", 0.25], ["Ni", "2d", "2/3", "1/3", 0.25], ["F", "12i", 0.0487, 0.3826, 0.643]], "relaxed_in": "r²SCAN+U (U = 2.4 eV on Ni)", "starting_structure": "a calculated one from the Alexandria database"}, "ground_state": {"method": "r²SCAN+U", "program": "our DFT code", "energy_above_hull_meV_per_atom": 110, "magnetic_order": "ferromagnetic", "kind_of_order_is_decided_in_this_method": false}, "notes_on_the_results": {"notes": ["The highest energy at which Ba 5p holds most of the states is −9.63 eV, and the next band begins 5.15 eV above that.", "The remaining notes are on the crystal's structure and ground state.", "The magnetic order is undecided, since the lowest states are too close to rank with confidence."]}, "run_times": {"this_property": ["Our DFT code, r²SCAN+U single point with density of states, 2 runs (18 atoms, 75 k-points, 726-point k-mesh for the density of states, spin-polarised): 42 to 48 s each on 16 vCPUs (AMD EPYC).", "Of these, the runs added for the analysis of the shells (methods run: r²SCAN+U) used 13 vCPU-minutes.", "Of these, the runs added for the analysis of the band edges (methods run: r²SCAN+U) used 11 vCPU-minutes.", "A calculation may also rest on runs that weren't added for it."]}}